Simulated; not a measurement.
{"formula": "InS", "space_group": "R-3m", "property": "orbital make-up of the electronic states", "method": {"name": "r²SCAN, with Löwdin's projections of the states", "program": "our DFT code", "known_error": "In our tests on 61 crystals, our DFT code and VASP agreed within 0.05 eV on a centre and 1 point on a share nine times in ten, but another choice of orbitals often changes a share by 10 to 60% of itself, and typically moves a centre by 0.1 eV, or by 0.3 for an early metal's d and 0.7 for a metal's p."}, "notes": ["Our DFT code projects the states on free atoms' orbitals, made orthogonal by Löwdin's method, and our own script averages over energy, so counts and shares are approximate.", "A shell's centre is the mean energy of the middle 80% of its filled states, over all its element's atoms, and its marks are the means around their 10% and 90% points. Its count includes its share of the bonds, so a formally empty shell has one too.", "Energies are from the valence-band top, and states are counted down to −17 eV. A shell may have gaps between its marks, so its centre is a mean and needn't be a level. Weight in a distant band can pull a mark far out, and the centre too.", "The shares of the highest filled and the lowest empty state are means over any states that are degenerate with them. Those within 0.3 eV can differ, since a flatter band nearby can outweigh that state.", "The rest of the states lies in shells that aren't named, such as most elements' outer s, or in no orbital, as between the atoms.", "These states are calculated without spin–orbit coupling, which would split In 5p."], "caution": "The crystal's structure or ground state is in some doubt; see the notes after the results.", "structure": {"cell": {"a": 3.853, "c": 22.187}, "sites": [["In", "3a", 0, 0, 0], ["In", "3b", 0, 0, 0.5], ["S", "6c", 0, 0, 0.2322]], "relaxed_in": "r²SCAN", "starting_structure": "a calculated one from the Alexandria database"}, "values": {"filled_shells": {"In 5s": {"electrons_per_atom": 1.4, "centre_eV": -4.48, "lower_mark_eV": -8.4, "upper_mark_eV": -0.9}, "In 5p": {"electrons_per_atom": 1.3, "centre_eV": null, "lower_mark_eV": null, "upper_mark_eV": -2.2}, "S 3p": {"electrons_per_atom": 4.6, "centre_eV": -3.28, "lower_mark_eV": -6.0, "upper_mark_eV": -1.4}}, "shares_within_0.3_eV_of_the_valence_band_top_percent": {"S 3p": 67, "In 5s": 27, "In 5p": 2, "the rest": 4}, "shares_within_0.3_eV_of_the_conduction_band_bottom_percent": {"In 5p": 40, "In 5s": 36, "S 3p": 17, "the rest": 7}, "shares_of_the_highest_filled_state_percent": {"S 3p": 69, "In 5s": 24, "In 5p": 3, "the rest": 4}, "shares_of_the_lowest_empty_state_percent": {"In 5s": 43, "In 5p": 35, "S 3p": 17, "the rest": 5}}, "ground_state": {"method": "r²SCAN", "program": "our DFT code", "energy_above_hull_meV_per_atom": 107, "magnetic_order": "none"}, "notes_on_the_results": {"notes": ["Part of In 5p lies far down, among the s bands, which pull its lower mark down to −13.5 eV, and can pull its centre too, which comes out at −6.16 eV, so neither is given as a value.", "The remaining notes are on the crystal's structure and ground state.", "The crystal lies 107 meV per atom above another structure of this formula, one built by analogy with a form of InSe, in space group P6_3/mmc.", "Another structure of this formula, a measured one (COD 1540925) in space group Pnnm, lies 102 meV per atom below the crystal.", "In r²SCAN, a gap as narrow as this crystal's is often half the real one, or less."]}, "run_times": {"this_property": ["Our DFT code, r²SCAN single point with density of states (4 atoms, 9×9×9 k-mesh, 17×17×17 k-mesh for the density of states): 10 s on 16 vCPUs (Intel Xeon)."]}}